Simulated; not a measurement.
{"formula": "Ca2LaNi4Ga2", "space_group": "C2/m", "property": "optical response and colour of a metal", "method": {"name": "r²SCAN", "program": "dft", "known_error": "In our tests on 21 metals, its reflectance near 633 nm missed the measured one by 4 percentage points in the median, but by 19 to 28 in copper, TiN and AuAl₂, and in an earlier test by 38 in VN."}, "notes": ["The spectrum is that of independent particles, without local fields or spin–orbit coupling. The free electrons' damping isn't calculated, but taken as 0.1 eV. The transitions between bands are smeared by 0.1 eV, and their lifetimes, which would smooth peaks and dips, are left out.", "A reflectance is a flat surface's at normal incidence, and the colour is that of its mirror reflection in daylight. They and ε are means over polarisations. The film is free-standing and has that mean ε, and the sunlight is AM1.5G. The sphere is far smaller than the wavelength, and a value for a range is a mean over photon energy.", "r²SCAN misplaces the f levels of La, so the transitions from or to them are unreliable.", "The lowest plasmon is taken as the first energy at which ε₁ rises through zero with an ε₂ under 2, or under 5 if that zero is sharp. The strongest peak of energy loss can lie far higher. Over 8 eV ε₁ often grazes zero, so the plasmon can be many eV wide, and another zero could have counted. Its energy hasn't been tested against measurement."], "values": {"unscreened_plasma_energy_of_free_electrons_eV": 3.56, "least_unscreened_plasma_energy_over_polarisations_eV": 2.61, "polarisation_of_plasmon_and_onset": "in the direction in which the crystal conducts best", "lowest_plasmon_eV": 12.13, "interband_onset_eV": null, "reflectance_percent": {"450 nm": 54, "550 nm": 55, "633 nm": 56, "650 nm": 57}, "permittivity_at_633_nm": {"ε1": -4.0, "ε2": 16}, "interband_ε2": {"0.5 eV": 75, "0.75 eV": 40, "1 eV": 28, "1.25 eV": 20, "1.5 eV": 18, "2 eV": 15, "3 eV": 9.1, "5 eV": 4.8}, "plasmonic_quality_−ε1/ε2_at_633_nm": 0.25, "colour_CIELAB": {"L*": 79, "a*": 0, "b*": 1, "C*": 1}, "sunlight_absorbed_by_an_opaque_piece_percent": 40, "daylight_through_a_10_nm_film_percent": 29, "width_of_hyperbolic_range_eV": 0.0, "absorption_of_a_small_sphere_in_water_um2_per_um3": {"400 to 700 nm": 21, "700 to 1350 nm": 6.2}, "mean_interband_ε2_from_800_to_2500_nm": 32}, "structure": {"cell": {"a": 10.111, "b": 4.145, "c": 8.16, "beta": 100.44}, "sites": [["Ca", "4i", 0.374, 0, 0.6115], ["La", "2a", 0, 0, 0], ["Ni", "4i", 0.0867, 0, 0.6437], ["Ni", "4i", 0.2587, 0, 0.9148], ["Ga", "4i", 0.3232, 0, 0.2201]], "relaxed_in": "r²SCAN", "starting_structure": "a calculated one from the Open Quantum Materials Database"}, "ground_state": {"method": "r²SCAN", "program": "dft", "energy_above_hull_meV_per_atom": 7, "magnetic_order": "none"}, "notes_on_the_results": {"notes": ["The free electrons' plasma energy is 3.56 eV (4.7 along b, 3.1 at 45° from c and 2.6 at 34° from a). The plasmon is given for light polarised in the direction in which the crystal conducts best. With the transitions between bands, the lowest plasmon lies at 12.13 eV, where that polarisation's ε₁ rises through zero and ε₂, with the free electrons' part, is 0.78.", "For light polarised in the direction in which the crystal conducts best, the ε₂ of the transitions between bands is already over 1 at 0.3 eV, the lowest energy that is looked at, so no onset is given. A clear window, in which it stays under 1 just above the plasmon, is looked for only where the plasmon lies under 5 eV.", "At 633 nm, by axis, ε is −8.2 + 20i at 24° from c, −7.3 + 13i along b and 3.4 + 15i at 13° from a. Depending on the polarisation, the reflectance runs from 45 to 63%, a contrast of 17 points by the unrounded values.", "The absorption of a small sphere of it in water has no strong, clear peak between 0.5 and 5 eV, but rises to 91 μm² per μm³ by 5 eV. The sphere's plasmon needs ε₁ near −3.5 and a small ε₂.", "From 1.33 eV to 2.44 eV, ε₁ is negative for one polarisation and positive for another, and that is the widest of several such stretches. But to count as hyperbolic it has to be larger in size than ε₂ in both, and no such range is 0.05 eV wide. Within that stretch it comes nearest at 1.56 eV, where ε is −12 + 15i along b and 4.0 + 15i at 26° from a."]}, "run_times": {"this_property": ["r²SCAN single point with independent-particle optics (9 atoms, 432 k-points, 158 bands, k·p interpolation between the k-points): 60 s on 16 vCPUs (AMD EPYC)."]}}